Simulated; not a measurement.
{"series": "Re adatoms on faces of Cu", "what_changes": "the face", "about": "These values are gathered from the members' own records, and the series may have further members that aren't given here. A pair of members is compared in the methods that have both. The methods disagree on it if two put it in opposite orders, each by more than any stated margin, and it's otherwise too close to tell if one is within that margin. Signs are counted likewise. A percentage is null where the mean size is within the margin. Agreement between methods doesn't show that they're right.", "quantities": [{"quantity": "barrier for hopping, in the easiest direction, in eV", "methods_and_checks": ["Plane-wave PAW in the DFT code. Sites and paths were searched on a learned potential that was corrected to each member's first method, and were converged in every semilocal one, while any hybrid's values are single points. A barrier for hopping is the highest saddle on the lowest route that was found from the adatom's lowest site to a copy of it, less that site's energy. On flat faces, mostly of metals, r²SCAN+rVV10's barriers have a median error of 26% against 87 measurements, which misses our mark of 20%."], "members": [{"member": "Cu(100)", "note": "Its own record lists a doubt.", "r²SCAN+rVV10": 0.7, "PBEsol": 0.901, "RPBE": 0.693}, {"member": "Cu(111)", "r²SCAN+rVV10": 0.022, "PBEsol": 0.006, "RPBE": 0.017}], "agreement": {"margin": 0.02, "all methods": {"on_each_member's_sign": {"agree": 1, "disagree": 0, "too_close_to_tell": 1}, "on_each_pair's_order": {"agree": 1, "disagree": 0}}, "PBEsol against r²SCAN+rVV10": {"on_each_member's_sign": {"agree": 1, "disagree": 0, "too_close_to_tell": 1}, "on_each_pair's_order": {"agree": 1, "disagree": 0}, "mean_difference": 0.0925, "mean_absolute_difference_as_percent_of_the_mean_size": 30.1, "mean_absolute_difference_in_changes_between_members_as_percent_of_their_mean_size": 32.0}, "RPBE against r²SCAN+rVV10": {"on_each_member's_sign": {"agree": 1, "disagree": 0, "too_close_to_tell": 1}, "on_each_pair's_order": {"agree": 1, "disagree": 0}, "mean_difference": -0.006, "mean_absolute_difference_as_percent_of_the_mean_size": 1.7, "mean_absolute_difference_in_changes_between_members_as_percent_of_their_mean_size": 0.3}}}, {"quantity": "barrier for exchange with a surface atom, in eV", "methods_and_checks": ["Plane-wave PAW in the DFT code. Sites and paths were searched on a learned potential that was corrected to each member's first method, and were converged in every semilocal one, while any hybrid's values are single points. In an exchange the adatom takes a surface atom's place, and that atom becomes the adatom. On flat faces, mostly of metals, r²SCAN+rVV10's barriers have a median error of 26% against 87 measurements, which misses our mark of 20%."], "members": [{"member": "Cu(100)", "note": "Its own record lists a doubt.", "r²SCAN+rVV10": 0.674, "PBEsol": 0.53, "RPBE": 0.473}, {"member": "Cu(110)", "note": "Its own record lists a doubt, and the adatom is only metastable on the surface. A rearranged structure has an adsorption energy of -4.74 eV in r²SCAN+rVV10.", "r²SCAN+rVV10": 0.103, "PBEsol": 0.144, "RPBE": 0.076}], "agreement": {"margin": 0.02, "all methods": {"on_each_member's_sign": {"agree": 2, "disagree": 0}, "on_each_pair's_order": {"agree": 1, "disagree": 0}}, "PBEsol against r²SCAN+rVV10": {"on_each_member's_sign": {"agree": 2, "disagree": 0}, "on_each_pair's_order": {"agree": 1, "disagree": 0}, "mean_difference": -0.0515, "mean_absolute_difference_as_percent_of_the_mean_size": 23.8, "mean_absolute_difference_in_changes_between_members_as_percent_of_their_mean_size": 32.4}, "RPBE against r²SCAN+rVV10": {"on_each_member's_sign": {"agree": 2, "disagree": 0}, "on_each_pair's_order": {"agree": 1, "disagree": 0}, "mean_difference": -0.114, "mean_absolute_difference_as_percent_of_the_mean_size": 29.3, "mean_absolute_difference_in_changes_between_members_as_percent_of_their_mean_size": 30.5}}}, {"quantity": "adsorption energy, in eV", "methods_and_checks": ["Plane-wave PAW in the DFT code. Sites and paths were searched on a learned potential that was corrected to each member's first method, and were converged in every semilocal one, while any hybrid's values are single points. An adsorption energy is from the clean slab and the free atom, and is negative where the atom binds. Against 26 measured adsorption energies of metal atoms, nearly all on metals, r²SCAN+rVV10's median error is 26% (0.53 eV; always guessing the measured median gives 15%), and it binds too strongly in 21. That misses our mark of 10%."], "members": [{"member": "Cu(100)", "note": "Its own record lists a doubt.", "r²SCAN+rVV10": -3.562, "PBEsol": -3.953, "RPBE": -2.683}, {"member": "Cu(110)", "note": "Its own record lists a doubt, and the adatom is only metastable on the surface. A rearranged structure has an adsorption energy of -4.74 eV in r²SCAN+rVV10.", "r²SCAN+rVV10": -4.025, "PBEsol": -4.6, "RPBE": -3.166}, {"member": "Cu(111)", "r²SCAN+rVV10": -3.13, "PBEsol": -3.325, "RPBE": -2.284}], "agreement": {"margin": 0.02, "all methods": {"on_each_member's_sign": {"agree": 3, "disagree": 0}, "on_each_pair's_order": {"agree": 3, "disagree": 0}}, "PBEsol against r²SCAN+rVV10": {"on_each_member's_sign": {"agree": 3, "disagree": 0}, "on_each_pair's_order": {"agree": 3, "disagree": 0}, "mean_difference": -0.387, "mean_absolute_difference_as_percent_of_the_mean_size": 10.8, "mean_absolute_difference_in_changes_between_members_as_percent_of_their_mean_size": 42.5}, "RPBE against r²SCAN+rVV10": {"on_each_member's_sign": {"agree": 3, "disagree": 0}, "on_each_pair's_order": {"agree": 3, "disagree": 0}, "mean_difference": 0.861, "mean_absolute_difference_as_percent_of_the_mean_size": 24.1, "mean_absolute_difference_in_changes_between_members_as_percent_of_their_mean_size": 3.7}}}]}